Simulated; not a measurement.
{"formula": "SiTe", "space_group": "Cmc2_1", "property": "electric field gradients and quadrupole couplings", "method": {"name": "r²SCAN+rVV10", "program": "dft", "known_error": "In our tests on 74 crystals, 83 quadrupole couplings of various elements lay typically 10% from the measured ones, and within 25% four times in five, though small ones can be far off."}, "notes": ["The gradients are for atoms at rest. Vzz is the tensor's principal value of largest size.", "Spin–orbit coupling is left out, which can move the gradients at and beside Te. In our tests it moved some heavy elements' by next to nothing, and Bi's in Bi₂Se₃ by over half.", "The remaining notes are on the crystal's structure and ground state.", "Without spin–orbit coupling, a narrow gap in r²SCAN+rVV10 of a compound of Sb, Te, Hg or Tl can be too wide as well as too narrow."], "structure": {"cell": {"a": 3.839, "b": 14.692, "c": 4.066}, "sites": [["Si", "4a", 0, 0.0414, 0], ["Te", "4a", 0, 0.3496, 0.3936]], "relaxed_in": "r²SCAN+rVV10", "starting_structure": "a calculated one from the Alexandria database"}, "values": {"sites": {"Si": {"Vzz_1e21_V_per_m2": -3.07, "asymmetry": 0.62, "Vzz_axis": "along c"}, "Te": {"Vzz_1e21_V_per_m2": -58.2, "asymmetry": 0.39}}}, "ground_state": {"method": "r²SCAN+rVV10", "program": "dft", "energy_above_hull_meV_per_atom": 58, "magnetic_order": "none"}, "notes_on_the_results": {"notes": ["By Löwdin's projections, Si's p orbital along the axis of Vzz holds 0.96 electrons, and the two across it 0.83 each on average. These counts move charge from anions to cations, so they compare only between sites with like neighbours, and to about 0.03 electron. In our tests an imbalance of under 0.2 electron followed the gradient poorly."]}, "run_times": {"this_property": ["r²SCAN+rVV10 single point with electric field gradients (4 atoms, 336 k-points): 10 s on 4 vCPUs (AMD EPYC).", "r²SCAN+rVV10 single point (4 atoms, 336 k-points): 11 s on 4 vCPUs (AMD EPYC).", "Together these used 84 vCPU-seconds."]}}